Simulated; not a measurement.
{"formula": "VIr3", "space_group": "Pm-3m", "property": "surface energy and work function", "of": {"face": "(1 1 0)", "termination": "half a plane of Ir, with VIr at 1.35 Å beneath it as cut"}, "method": {"name": "r²SCAN on a slab", "program": "dft", "known_error": "In our r²SCAN tests, work functions were 0.2 eV too low on average and up to 0.7 (37 faces of 16 crystals), and five elements' mean surface energies within 21% of measurement; compounds' are untested."}, "notes": ["The surface stress is rough: in our test on one face of a metal, it went from 0.8 to 1.9 N/m with the mesh and the thickness.", "The cut leaves half of one plane on each side, and a face that ends in a whole plane can have very different values.", "The cut breaks 29.2 Ir–Ir (2.69 Å) and 29.2 V–Ir (2.69 Å) bonds per nm², for the two new faces together.", "The slab is bare and stoichiometric. A learned potential (PET-OMat) chose its cut and starting positions, from which r²SCAN relaxed it. A reconstruction may have been missed, and no other thickness was tried.", "The values leave out spin–orbit coupling.", "The remaining notes are on the crystal's structure and ground state.", "A real form can lie above another if it is made at high pressure or temperature. DFT can also misrank two forms, as r²SCAN puts rutile above anatase, and hcp Co above bcc."], "caution": "The crystal's structure or ground state is in some doubt; see the notes after the results.", "structure": {"cell": {"a": 3.809}, "sites": [["V", "1a", 0, 0, 0], ["Ir", "3c", 0, 0.5, 0.5]], "relaxed_in": "r²SCAN", "starting_structure": "a measured one from the Crystallography Open Database", "slab": {"atoms": 48, "thickness_A": 16.2, "surface_cell": {"a": 5.39, "b": 7.62, "gamma": 90.0}}}, "values": {"surface_energy_J_per_m2": 3.3, "work_function_eV": 4.61, "tensile_surface_stress_averaged_over_directions_N_per_m": 1.4, "outer_atoms_move_out_from_slab_middle_A": {"Ir": -0.16}}, "ground_state": {"method": "r²SCAN", "program": "dft", "energy_above_hull_meV_per_atom": 19, "magnetic_order": "none"}, "notes_on_the_results": {"notes": ["Another cut of this face gives 3.27 J/m², as the mean of its two sides.", "The remaining notes are on the crystal's structure and ground state.", "The crystal lies 19 meV per atom above another structure of this formula, one from the Materials Project in space group P6_3/mmc."]}, "run_times": {"this_property": ["The learned potential PET-OMat, screening and relaxations of candidate slabs, 3 runs (at most 112 atoms): from 25 s (1 face) to 36 s (8 faces) on 16 vCPUs, summing to 89 s.", "r²SCAN relaxation in a fixed cell, 4 runs (cell with vacuum): from 35 s (28 atoms, 49 k-points, 4 steps) to 11 min (48 atoms, 35 k-points, 5 steps) on 16 vCPUs, summing to 14 min.", "r²SCAN single point, 3 runs (cell with vacuum): from 15 s (28 atoms, 121 k-points) to 1.9 min (48 atoms, 88 k-points) on 16 vCPUs (AMD EPYC), summing to 3.2 min.", "r²SCAN single point, 5 runs: from 29 s (4 atoms, 4,050 k-points) to 3.1 min (8 atoms, 2,200 k-points) on 4 vCPUs, summing to 8.2 min.", "Together these used 5.6 vCPU-hours.", "These runs were for 4 cuts of its faces together."]}}